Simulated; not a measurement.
{"formula": "SrRuO3", "space_group": "C2/c", "property": "Bader charges", "method": {"name": "r²SCAN, with Bader's analysis of the density", "program": "our DFT code", "known_error": "In our tests on over 100 crystals, our DFT code's and VASP's mean charges of an element differed by 0.01 e in the median, and by about 0.3 e at most, in perchlorates, where our DFT code's match a calculation with all the electrons."}, "notes": ["Sites are numbered by element in the order of the structure's list, and are given only where an element's atoms differ by 0.05 e or more.", "A Bader charge is not an oxidation state: in a salt it's usually smaller, and in an alloy it also counts how the atoms share the space.", "Our own script averages the atoms' charges, and gives any maximum of the density on a bond between two like atoms of a non-metal or metalloid to those atoms.", "Electrons between the atoms, as in an electride, count as an atom's unless the density has a maximum there.", "The remaining notes are on the crystal's structure and ground state.", "Without a U, r²SCAN can turn an insulating oxide or halide with moments into a metal.", "r²SCAN can give a metal moments that are too large, or that the real one lacks, and can choose the wrong order."], "caution": "The crystal's structure or ground state is in some doubt; see the notes after the results.", "values": {"mean_charges_e": {"Sr": 1.62, "Ru": 1.78, "O": -1.13}, "charges_of_unlike_sites_e": {"Ru1": 1.7, "Ru2": 1.85, "O1": -1.11, "O2": -1.12, "O3": -1.17}, "mean_basin_volumes_Å3": {"Sr": 17.3, "Ru": 11.4, "O": 13.6}}, "structure": {"cell": {"a": 10.665, "b": 10.001, "c": 5.238, "beta": 94.34}, "sites": [["Sr", "8f", 0.207, 0.1099, 0.294], ["Ru", "4e", 0, 0.4297, 0.25], ["Ru", "4e", 0, 0.7496, 0.25], ["O", "8f", 0.0962, 0.2943, 0.4502], ["O", "8f", 0.0999, 0.418, 0.9301], ["O", "8f", 0.1277, 0.1229, 0.8416]], "relaxed_in": "r²SCAN", "starting_structure": "a calculated one from the Alexandria database"}, "ground_state": {"method": "r²SCAN", "program": "our DFT code", "energy_above_hull_meV_per_atom": 134, "magnetic_order": "ferrimagnetic", "kind_of_order_is_decided_in_this_method": false}, "notes_on_the_results": {"notes": ["The remaining notes are on the crystal's structure and ground state.", "The crystal lies 134 meV per atom above another structure of this formula, one from the Materials Project in space group Pnma.", "The magnetic order is undecided, since the lowest states are too close to rank with confidence.", "Against the structure on which the magnetic orders were first compared, the lowest one's relaxation strains the crystal by up to 1.4% and shifts atoms by up to 0.12 Å.", "The ground state leaves out spin–orbit coupling, which is strong on Ru, and can change or remove the moments, and with them the order and any gap."]}, "run_times": {"this_property": ["Our DFT code, r²SCAN single point with Bader charges (20 atoms, 360 k-points, spin-polarised): 2.1 min on 16 vCPUs (AMD EPYC)."]}}